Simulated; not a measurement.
{"material": "amorphous SiO₂/largely crystalline HfO₂ with an oxide layer of 50% Pr and 50% Ti, at 3.6×10¹⁴ cations/cm²", "family": "thinner and thicker dipole layers between amorphous silica and largely crystalline hafnia", "design": {"dopant": "Pr", "codopant": "Ti", "share": 50, "cations": 4}, "added_cations_1e14_per_cm2": {"Pr": 1.81, "Ti": 1.81}, "method": "Learned potentials made this structure. NEP89 quenched the two films, and PET-MAD relaxed them, and then, with every mass set to 25 u, melted the middle of the stack at 5000 K, held it at 3200 K for 4.5 ps, cooled it to 1400 K in 9 ps and then to 100 K, and relaxed it. r²SCAN in our DFT code at 500 eV (PAW, Γ point, dipole correction) then relaxed it for up to 12 steps, towards 0.12 eV/Å. Atoms tagged 0 stayed where the potentials put them, and those tagged 2 moved as one body. The undoped stacks' and crystalline oxides' values were calculated beforehand in our DFT code, with the same PAW files. A threshold shift is the vacuum step of a blank, which is the same stack with a layer of HfO₂, less this stack's. The learned potential is poor for open 4f shells, so it melted La in place of Pr, and only the DFT relaxation tells the two apart. There Pr is trivalent, with its 4f electrons held in the core, so their levels are left out of the gap. The blank's layer has as many cations as this one. What HSE06 adds to the blank is taken from a blank with eight. No cell was tested for whether bonds still join the silica to the hafnia.", "check_against_measurements": "At this dose the method failed its check. With La, Al and Y, mean shifts from the blank were 0.165 V off, where predicting no shift gives 0.166, though the three came out in the measured order. From the stack with no layer, which wasn't the check's zero, they were 0.05 V off. The measured values were interpolated or scaled from other doses, and the other elements and quantities are unchecked at this one. No measured shift was compared for Pr. Measured with Ti alone, in other stacks: about +0.25 V for 1 nm of its oxide (Maeng et al., Applied Physics Letters 96, 082905, 2010).", "limits": "There is no silicon channel, gate metal or fixed charge, and the layer was put at the interface by hand. The potentials have no explicit long-range electrostatics. PET-MAD's energies favour large dipoles more than r²SCAN's do, so it probably exaggerates differences between layers. The slab's free faces can set its gap. The melt's height is fixed by an assumed volume for each oxide, which the added thickness mostly repeats.", "note": "This is one small glass. Its step scatters from glass to glass by 0.6 to 1.2 V, depending on the layer, so only the mean of many is a prediction. A state's shares are as our DFT code divides it among the atoms, and another division would give other shares.", "caution": "Some of these results are doubtful; see the notes after them.", "zero_of_the_shifts": "The blank only adds HfO₂ to HfO₂, which should shift nothing, yet its vacuum step lies 0.21 ± 0.05 V from that of the stack with no layer, for an unknown cause. So the zero of these shifts is unsure by about that much, and those from the blank were mostly more negative than the measured ones.", "threshold_shift_of_all_cells_V": {"mean": -0.266, "standard_error": 0.067, "cells": 128, "mean_from_the_stack_with_no_layer": -0.053}, "r2SCAN": {"vacuum_step_hafnia_less_silica_eV": -1.328, "slab_gap_eV": 3.676, "highest_filled_state_shares": {"O": 0.95, "Si": 0.01, "Hf": 0.02, "Pr": 0.01, "Ti": 0.01}, "lowest_empty_state_shares": {"O": 0.2, "Si": 0.02, "Hf": 0.01, "Pr": 0.0, "Ti": 0.77}, "threshold_shift_V": -0.047, "largest_force_left_eV_per_angstrom": 0.108, "dopants": {"Pr": {"effective_coordination_number": 6.35, "oxygen_bond_angstrom": 2.477, "share_of_its_oxygens_on_Si": 0.43, "share_of_its_oxygens_on_Hf": 0.71}, "Ti": {"effective_coordination_number": 4.32, "oxygen_bond_angstrom": 1.847, "share_of_its_oxygens_on_Si": 0.44, "share_of_its_oxygens_on_Hf": 0.44}}, "Si_O_Si_bridges": 43, "oxygens_on_one_Si": 10, "O_O_bonds": 0}, "structure_from_the_learned_potentials": {"cell_angstrom": [10.5, 10.5, 28.0], "elements": "O O O O Si O O Si O O O Si O O Si O O Si O O O O O O O O O O Si O Si O Si O O Si O Si O O O O Si O Si O O Si O O Si Si Si O O Si O O O O O Si Si O Si Si O Si Si Si O O O O O O O O O O Hf Hf Hf Hf Hf O Hf O O Hf Hf O O O O O O O O Hf O O O Hf Hf O Hf O O Hf Hf O Hf O O Hf O O O O O O Hf O O Hf Hf Hf O O Hf Hf Hf O Hf O O O O O O O O O Pr Pr O O Ti O Ti O O O O", "tags": "01000010101100001000110010110110011101110110101010101000111111100011011021212121222121112212122222112212122111122221211112211211211122221111122111111111111", "positions_angstrom": [[1.927, 1.31, 7.72], [6.808, 9.54, 11.731], [3.949, 4.829, 5.949], [0.362, 1.265, 5.599], [1.901, 1.433, 6.087], [4.692, 8.739, 5.465], [4.984, 7.538, 13.973], [2.369, 4.428, 6.079], [9.363, 0.637, 14.242], [0.579, 6.617, 7.523], [0.111, 6.242, 12.057], [4.624, 3.734, 14.575], [9.398, 4.539, 7.3], [5.057, 4.369, 8.15], [8.849, 8.543, 6.145], [2.846, 0.21, 5.573], [7.966, 8.218, 17.298], [0.757, 1.27, 8.837], [10.086, 7.746, 5.424], [2.122, 8.178, 5.944], [9.406, 9.257, 12.407], [7.86, 6.169, 12.306], [7.41, 8.107, 5.512], [7.438, 3.297, 8.525], [5.363, 2.866, 10.358], [5.612, 6.641, 6.759], [4.595, 7.829, 9.392], [2.447, 6.947, 10.821], [5.364, 5.053, 6.719], [9.364, 3.911, 12.175], [4.55, 2.397, 11.682], [6.166, 9.104, 7.583], [8.04, 3.655, 7.048], [3.012, 2.209, 11.27], [0.413, 5.312, 9.649], [8.959, 8.237, 9.348], [9.86, 1.13, 8.032], [9.267, 9.526, 14.023], [5.118, 0.938, 12.19], [0.764, 2.62, 9.793], [2.357, 2.89, 5.526], [8.706, 9.749, 9.914], [6.886, 6.369, 10.97], [6.804, 4.389, 6.238], [1.482, 1.773, 11.022], [1.598, 4.3, 7.535], [4.128, 8.972, 11.674], [5.981, 8.136, 6.275], [8.364, 1.168, 11.858], [1.528, 5.65, 5.324], [5.317, 10.05, 11.366], [9.491, 1.085, 6.445], [6.116, 3.845, 9.304], [8.904, 10.156, 5.993], [3.611, 9.394, 7.771], [0.962, 7.053, 6.006], [4.753, 3.339, 12.984], [10.419, 7.806, 9.94], [7.718, 7.362, 9.98], [1.28, 0.361, 10.127], [6.783, 4.988, 10.197], [8.347, 10.083, 11.459], [4.018, 7.526, 10.879], [8.875, 8.168, 7.719], [4.966, 9.235, 8.662], [0.256, 5.11, 8.038], [5.332, 6.667, 11.432], [9.353, 5.428, 12.723], [3.306, 9.262, 6.171], [0.79, 6.593, 10.611], [5.258, 10.372, 9.762], [8.444, 2.309, 6.225], [2.522, 6.55, 22.614], [2.349, 0.267, 19.084], [2.517, 1.301, 22.617], [4.159, 10.227, 17.496], [6.019, 8.99, 22.672], [5.27, 2.594, 15.598], [4.266, 1.34, 20.662], [8.937, 2.988, 14.521], [9.52, 5.179, 21.142], [4.27, 2.594, 22.246], [0.771, 7.842, 22.244], [9.412, 4.161, 16.036], [7.768, 7.843, 22.244], [7.881, 2.975, 16.837], [0.871, 6.574, 18.517], [5.038, 7.618, 16.705], [7.769, 1.343, 20.662], [0.77, 2.592, 22.245], [0.653, 1.722, 18.472], [2.52, 8.991, 22.676], [5.84, 2.6, 18.346], [0.771, 4.064, 20.856], [0.766, 1.342, 20.66], [2.52, 3.742, 22.674], [9.518, 6.547, 22.614], [7.767, 6.592, 20.66], [0.331, 8.405, 17.911], [2.196, 9.462, 17.406], [6.018, 6.549, 22.614], [9.52, 3.738, 22.668], [5.993, 7.865, 18.939], [2.522, 10.429, 21.147], [9.525, 9.602, 16.999], [6.019, 1.3, 22.617], [6.019, 5.179, 21.143], [9.496, 2.734, 18.9], [9.51, 5.824, 18.988], [7.689, 6.628, 18.542], [4.223, 1.374, 18.608], [7.769, 9.316, 20.856], [6.02, 10.429, 21.147], [9.52, 8.987, 22.668], [6.02, 3.741, 22.671], [7.855, 1.678, 18.544], [4.267, 6.59, 20.657], [4.236, 4.988, 17.212], [2.716, 7.77, 18.391], [0.502, 3.082, 16.747], [6.147, 5.296, 18.892], [4.269, 4.064, 20.857], [4.269, 7.841, 22.244], [9.448, 0.185, 18.921], [2.663, 2.592, 18.094], [7.77, 2.594, 22.245], [6.123, 9.351, 17.507], [6.128, 4.12, 16.974], [4.27, 9.314, 20.858], [2.453, 5.311, 18.971], [2.308, 4.201, 16.869], [4.353, 6.591, 18.479], [9.521, 10.429, 21.145], [0.773, 9.315, 20.858], [2.52, 5.178, 21.144], [7.769, 4.065, 20.855], [6.118, 0.193, 19.055], [0.794, 5.573, 16.776], [7.723, 0.283, 16.959], [10.109, 8.839, 15.206], [0.7, 0.341, 16.981], [9.52, 1.297, 22.617], [0.768, 6.59, 20.66], [5.588, 9.888, 15.508], [7.008, 1.065, 14.804], [7.073, 6.901, 14.68], [9.289, 5.558, 14.353], [7.75, 5.505, 16.761], [4.351, 8.553, 15.213], [2.608, 8.912, 15.558], [9.523, 2.208, 12.93], [0.734, 1.811, 12.436], [7.725, 9.163, 14.369], [3.086, 3.967, 15.029], [5.744, 4.876, 14.958]]}, "structure_after_r2SCAN": {"cell_angstrom": [10.5, 10.5, 28.0], "elements": "O O O O Si O O Si O O O Si O O Si O O Si O O O O O O O O O O Si O Si O Si O O Si O Si O O O O Si O Si O O Si O O Si Si Si O O Si O O O O O Si Si O Si Si O Si Si Si O O O O O O O O O O Hf Hf Hf Hf Hf O Hf O O Hf Hf O O O O O O O O Hf O O O Hf Hf O Hf O O Hf Hf O Hf O O Hf O O O O O O Hf O O Hf Hf Hf O O Hf Hf Hf O Hf O O O O O O O O O Pr Pr O O Ti O Ti O O O O", "tags": "01000010101100001000110010110110011101110110101010101000111111100011011021212121222121112212122222112212122111122221211112211211211122221111122111111111111", "positions_angstrom": [[1.927, 1.31, 7.72], [6.71, 9.595, 11.652], [3.949, 4.829, 5.949], [0.362, 1.265, 5.599], [1.901, 1.433, 6.087], [4.692, 8.739, 5.465], [4.715, 7.565, 13.796], [2.369, 4.428, 6.079], [9.085, 0.715, 14.125], [0.579, 6.617, 7.523], [0.007, 6.293, 12.053], [4.322, 3.798, 14.443], [9.398, 4.539, 7.3], [5.057, 4.369, 8.15], [8.849, 8.543, 6.145], [2.846, 0.21, 5.573], [7.602, 8.28, 17.083], [0.757, 1.27, 8.837], [10.086, 7.746, 5.424], [2.122, 8.178, 5.944], [9.256, 9.345, 12.309], [7.739, 6.273, 12.276], [7.41, 8.107, 5.512], [7.438, 3.297, 8.525], [5.315, 2.859, 10.318], [5.612, 6.641, 6.759], [4.573, 7.846, 9.398], [2.373, 6.983, 10.817], [5.364, 5.053, 6.719], [9.218, 4.004, 12.107], [4.44, 2.425, 11.608], [6.166, 9.104, 7.583], [8.04, 3.655, 7.048], [2.91, 2.203, 11.217], [0.387, 5.341, 9.648], [8.886, 8.263, 9.334], [9.86, 1.13, 8.032], [9.04, 9.597, 13.91], [5.023, 0.983, 12.172], [0.712, 2.64, 9.763], [2.357, 2.89, 5.526], [8.597, 9.792, 9.818], [6.793, 6.406, 10.92], [6.804, 4.389, 6.238], [1.363, 1.802, 11.027], [1.598, 4.3, 7.535], [4.035, 9.031, 11.617], [5.981, 8.136, 6.275], [8.234, 1.265, 11.688], [1.528, 5.65, 5.324], [5.221, 10.106, 11.319], [9.491, 1.085, 6.445], [6.108, 3.841, 9.296], [8.904, 10.156, 5.993], [3.611, 9.394, 7.771], [0.962, 7.053, 6.006], [4.578, 3.419, 12.868], [10.334, 7.835, 9.947], [7.622, 7.391, 9.923], [1.193, 0.374, 10.154], [6.74, 4.992, 10.203], [8.226, 10.17, 11.344], [3.942, 7.558, 10.872], [8.875, 8.168, 7.719], [4.966, 9.235, 8.662], [0.256, 5.11, 8.038], [5.246, 6.676, 11.401], [9.211, 5.51, 12.683], [3.306, 9.262, 6.171], [0.714, 6.631, 10.615], [5.187, 10.427, 9.719], [8.444, 2.309, 6.225], [2.14, 6.631, 22.409], [1.981, 0.329, 18.869], [2.136, 1.382, 22.412], [3.794, 10.3, 17.274], [5.637, 9.071, 22.468], [4.928, 2.64, 15.458], [3.885, 1.422, 20.458], [8.616, 3.054, 14.39], [9.138, 5.26, 20.937], [3.888, 2.675, 22.042], [0.389, 7.924, 22.039], [9.084, 4.221, 15.92], [7.386, 7.924, 22.039], [7.503, 3.035, 16.654], [0.499, 6.653, 18.318], [4.713, 7.687, 16.494], [7.387, 1.424, 20.457], [0.388, 2.674, 22.04], [0.313, 1.788, 18.265], [2.138, 9.072, 22.471], [5.476, 2.673, 18.192], [0.389, 4.145, 20.651], [0.384, 1.423, 20.456], [2.138, 3.823, 22.469], [9.136, 6.628, 22.41], [7.385, 6.674, 20.455], [-0.037, 8.485, 17.737], [1.831, 9.525, 17.161], [5.636, 6.631, 22.409], [9.138, 3.82, 22.463], [5.619, 7.951, 18.74], [2.14, 10.51, 20.942], [9.161, 9.672, 16.821], [5.637, 1.382, 22.412], [5.638, 5.26, 20.938], [9.14, 2.797, 18.668], [9.136, 5.892, 18.788], [7.321, 6.715, 18.35], [3.858, 1.432, 18.404], [7.387, 9.397, 20.652], [5.638, 10.511, 20.942], [9.138, 9.068, 22.463], [5.638, 3.822, 22.466], [7.482, 1.75, 18.354], [3.886, 6.672, 20.452], [3.879, 5.072, 17.037], [2.346, 7.839, 18.161], [0.182, 3.135, 16.557], [5.783, 5.382, 18.7], [3.887, 4.145, 20.652], [3.887, 7.922, 22.039], [9.073, 0.251, 18.723], [2.318, 2.671, 17.906], [7.388, 2.675, 22.04], [5.762, 9.431, 17.295], [5.778, 4.192, 16.833], [3.888, 9.395, 20.653], [2.075, 5.385, 18.767], [1.969, 4.281, 16.685], [3.986, 6.684, 18.274], [9.139, 10.51, 20.94], [0.392, 9.396, 20.653], [2.138, 5.26, 20.939], [7.387, 4.147, 20.65], [5.736, 0.258, 18.853], [0.436, 5.631, 16.596], [7.352, 0.357, 16.773], [9.888, 8.912, 15.079], [0.336, 0.415, 16.781], [9.138, 1.378, 22.412], [0.387, 6.671, 20.455], [5.271, 9.946, 15.287], [6.73, 1.148, 14.641], [6.813, 6.95, 14.588], [9.075, 5.628, 14.302], [7.399, 5.579, 16.593], [4.039, 8.607, 14.99], [2.29, 8.966, 15.342], [9.331, 2.287, 12.842], [0.58, 1.889, 12.419], [7.502, 9.226, 14.264], [2.77, 4.038, 14.839], [5.43, 4.943, 14.84]]}, "notes_on_the_results": {"known_limit": "Where our DFT code holds a lanthanide's 4f shell in the core, it uses pslibrary's PAW files with an added f projector. That projector was set by agreement with VASP, so a repeat in VASP isn't wholly independent. "}, "run_times": ["melt and quench of 2 cells with the learned potential PET-MAD, 64 runs (155 atoms): 2,982 to 7,378 s each on 4 vCPUs (AMD EPYC, Intel Xeon).", "r²SCAN relaxation in our DFT code, 128 runs (155 atoms): 131 to 1,157 s each on 16 vCPUs (AMD EPYC, Intel Xeon).", "HSE06 single point in our DFT code, 4 runs (155 atoms): 582 to 663 s each on 16 vCPUs (AMD EPYC)."]}